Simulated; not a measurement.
{"formula": "BaY3(BO3)4", "space_group": "R32", "property": "relaxed structure and formation energy", "method": {"name": "r²SCAN", "program": "dft", "known_error": "On oxides and halides in our tests, it missed measured formation enthalpies by 0.07 eV per atom and volumes by 1% on average. Its competing phases and elements may have used any of our builds. Put on one zero, their energies agreed within 0.13 meV per atom in nine of ten, but about one magnetic run in fifty ended in another state."}, "notes": ["A learned potential took the relaxation's first steps, and DFT finished it. No distortion of lower symmetry was looked for, except any that an order of spins or orbitals brings, so the crystal may be unstable against one.", "The hull is built from a list of measured and predicted phases of these elements, in the same method. Most of those were relaxed by a learned potential and then loosely by DFT, which in a few left the potential's cell as it was.", "In our tests the cohesive energies of 22 transition metals missed by 0.4 eV per atom on average, and a compound carries its elements' errors in proportion.", "The states at the Fermi level are averaged over about 0.1 eV.", "A label such as B1 counts that element's sites, in the structure's order.", "The formation energy is relative to bcc Ba, hcp Y (ferromagnetic in r²SCAN, unlike the real metal; the moments lower that metal by about 40 meV per Y atom), α-rhombohedral B and O₂ molecules.", "Our list of phases has no other structure of this formula, so none was compared.", "Without a U, r²SCAN can turn an insulating oxide or halide with moments into a metal.", "r²SCAN can give a metal moments that are too large, or that the real one lacks, and can choose the wrong order."], "caution": "Some of these results are doubtful; see the notes after them.", "values": {"formation_energy_eV_per_atom": -3.132, "energy_above_hull_meV_per_atom": 77, "cohesive_energy_eV_per_atom": 6.79, "band_gap_eV": 0.0, "states_at_fermi_level_per_eV_per_atom": 0.46, "unenhanced_sommerfeld_coefficient_mJ_per_K2_per_mol_of_atoms": 1.07, "density_g_per_cm3": 3.98, "volume_Å3_per_atom": 13.33, "magnetic_order": "ferromagnetic", "kind_of_order_is_decided_in_this_method": false, "net_moment_μB_per_formula_unit": 1.0, "dimensions_of_bonding": 3, "is_polar": false, "nearest_neighbours_Å": {"B–O": 1.36, "Y–O": 2.2, "Ba–O": 2.69}, "neighbours": {"Ba": "6 O at 2.69 Å [BaO₆ trigonal prism; 6 more O at 3.43 Å]", "Y": "6 O (2 at 2.20, 2 at 2.30 and 2 at 2.31 Å) [YO₆ octahedron, angles 76 to 98°]", "B1 and B2": "3 O at 1.36 to 1.38 Å", "O1 and O2": "1 B at 1.38 Å and 2 Y at 2.30 to 2.31 Å", "O3": "1 B at 1.36 Å, 1 Y at 2.20 Å and 1 Ba at 2.69 Å"}, "shortest_distances_of_other_pairs_Å": {"Y–Y": 3.64}, "lowest_mixture_of_other_formulas": [{"formula": "YBO3", "space_group": "Cmcm", "share_of_atoms": 0.688, "formation_energy_eV_per_atom": -3.377, "structure_is_from": "the Materials Project"}, {"formula": "Ba3Y(BO3)3", "space_group": "P6_3cm", "share_of_atoms": 0.2, "formation_energy_eV_per_atom": -3.166, "structure_is_from": "the Materials Project"}, {"formula": "BaB2O4", "space_group": "P2_1/c", "share_of_atoms": 0.087, "formation_energy_eV_per_atom": -2.903, "structure_is_from": "our own calculations"}, {"formula": "O2", "space_group": "C2/m", "share_of_atoms": 0.025, "formation_energy_eV_per_atom": -0.028, "structure_is_from": "the Materials Project"}], "energy_above_that_mixture_meV_per_atom": 77}, "structure": {"cell": {"a": 10.252, "c": 8.785}, "sites": [["Ba", "3a", 0, 0, 0], ["Y", "9d", 0.545, 0, 0], ["B", "3b", 0, 0, 0.5], ["B", "9e", 0.4542, 0, 0.5], ["O", "9e", 0.5891, 0, 0.5], ["O", "9e", 0.8654, 0, 0.5], ["O", "18f", 0.0105, 0.2119, 0.1886]], "relaxed_in": "r²SCAN", "before_relaxation": {"source": "a calculated one from the Alexandria database", "space_group": "R32", "cell": {"a": 10.332, "c": 8.915}, "sites": [["Ba", "3a", 0, 0, 0], ["Y", "9d", 0.5448, 0, 0], ["B", "3b", 0, 0, 0.5], ["B", "9e", 0.4545, 0, 0.5], ["O", "9e", 0.5895, 0, 0.5], ["O", "9e", 0.8654, 0, 0.5], ["O", "18f", 0.0099, 0.2114, 0.1898]]}}, "notes_on_the_results": {"notes": ["Through its 6 O, Ba shares corners with 6 Y and 6 B. Through its 6 O, Y shares edges with 2 Y, and corners with 2 Ba and 6 B. Through its 3 O, B1 shares corners with 6 Y. Through its 3 O, B2 shares corners with 2 Ba and 4 Y.", "The BaB₂O₄ in the mixture lies 8 meV per atom below a measured form, which is in space group R3c (COD 2015570).", "The magnetic order is undecided, since a rougher run with opposed spins, which are slight within the atomic spheres, ended near or below parallel spins and wasn't followed up.", "Its Fermi level lies about 0.3 eV below a gap of about 5.3 eV, with 1 hole between them for every 20 atoms. A functional without exact exchange, or a high symmetry, can spread out a carrier that the real crystal traps."]}, "run_times": {"relaxation_and_ground_state": ["The learned potential PET-MAD, first guess at the structure, which DFT may not use (20 atoms): 15 s on 4 vCPUs (AMD EPYC).", "r²SCAN single point, 4 runs (20 atoms): from 12 s (100 k-points, light settings) to 30 s (54 k-points, spin-polarised) on 4 vCPUs (AMD EPYC), summing to 84 s.", "r²SCAN single point, 2 runs (20 atoms, 325 k-points): 13 s and 28 s (spin-polarised) on 16 vCPUs (AMD EPYC).", "r²SCAN relaxation, 2 runs (20 atoms, 175 k-points): 13 s (4 steps) and 38 s (spin-polarised, 6 steps) on 16 vCPUs (AMD EPYC).", "r²SCAN single point, 6 runs: from 12 s (20 atoms, 100 k-points, spin-polarised, light settings) to 52 s (40 atoms, 56 k-points, spin-polarised, light settings) on 16 vCPUs (AMD EPYC), summing to 2.4 min.", "r²SCAN single point (20 atoms, 112 k-points, spin-polarised, light settings): 26 s on 4 vCPUs (AMD EPYC).", "r²SCAN relaxation (20 atoms, 325 k-points, 4 steps): 18 s on 16 vCPUs (AMD EPYC).", "r²SCAN single point with band energies, 2 runs (20 atoms, 325 k-points, spin-polarised): 32 s (bands at 3 k-points) and 62 s (bands at 116 k-points) on 16 vCPUs (AMD EPYC).", "Together these used 1.7 vCPU-hours."]}}